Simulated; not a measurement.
{"title": "F₂ splitting its F–F bond, from starts over InF₂ and As, on bare InAs(110) (after 2 F₂)", "sort": "a cation's further halogenation", "process": "chemical etching, by neutral molecules or atoms in a vacuum, with no ions, light or solvent", "equation": "*InF₂ + F₂(g) → *InF₂–F + F (on 1 As and 1 In)", "notation": "A star marks an atom that is bound to the rest of the solid, a dot a dangling bond, and (g) one molecule or atom in the gas. A cation is written with every halogen that touches it, shared ones included, and without its other anions, so that isn't its valence.", "surface": "bare InAs(110). The surface had already been through *In + *As + F₂(g) → *In–F + *As–F. Then came *InF + *As + F₂(g) → *InF–F + *As–F. Each earlier step gave the lowest such product that a search found, whatever its barrier.", "molecules": ["F₂, fluorine"], "series": [{"series": "A molecule parts over two of the surface's atoms (the etchant: F₂; the proton's relay: none; the earlier steps: 2 × F₂ on one cation; the atoms to which its halves are drawn: a cation and As)", "what_changes": "the surface and its site", "here": "bare InAs(110); In and As"}, {"series": "A molecule parts over two of the surface's atoms (the etchant: F₂; the proton's relay: none; the surface: bare InAs(110); the atoms to which its halves are drawn: In and As; the earlier steps' gas: F₂)", "what_changes": "the number of earlier steps on that atom", "here": "2"}, {"series": "A molecule parts over two of the surface's atoms (the etchant: X₂; the proton's relay: none; the surface: bare InAs(110); the earlier steps: 2 × X₂ on one In; the atoms to which its halves are drawn: In and As)", "what_changes": "the halogen X", "here": "F"}], "method": {"slab": "The slab was cut from the bulk crystal, with 5 atomic layers and a bare, relaxed back. The lowest 2 are held. For this record DFT relaxed all but the 24 held atoms of the slab's 64 (In₃₀As₃₀F₄), in a periodic cell of 12.90 by 12.16 Å at 90° (1.57 nm²) that is 25 Å high.", "dft": "Plane-wave PAW DFT, with a cutoff of 570 eV (around which the plane waves fade out), a 2×2 mesh of k-points shifted from Γ by 0.5 and 0.5 of a step, Gaussian smearing of 0.01 eV and a dipole correction. Each gas is one molecule in a box, at the same cutoff. Structures were converged on r²SCAN+rVV10's own forces, to 0.03 eV/Å unless a doubt says otherwise, by our optimiser, in which a learned potential only chooses the next point. Each energy is then a single point with a search for lower electronic states, magnetic ones included. The values in HSE06-D3(BJ), rev-vdW-DF2 and RPBE are such single points on r²SCAN+rVV10's structures, and not those methods' own minima or saddles. RPBE has no dispersion term, so can put a state that dispersion binds, as it does a large adsorbed molecule, far too high.", "search": "Paths were searched with the potential PET-MAD (PET-MAD-S 1.6, learned from r²SCAN without spin), with D3(BJ) added. From 3 choices of reacting atoms it relaxed 107 poses with the bonds half made, tried to climb from 20 of them to saddles, and drove the bonds from 10 other starts, and found 6 paths, repeats included. The choices were of these sorts: over two atoms that aren't bonded; over two bonded atoms. 2 of the lowest paths were then tried in DFT. The record gives one that runs downhill from the gas if there is one, and otherwise the lowest, preferring those without side reactions. A lower path, or another reaction altogether, may exist. Any barrier between the gas and the path's start wasn't searched for in DFT. Beside those counts, a second search from 40 new starts, with another learned potential, offered DFT no further path.", "zero_point_terms": "They are harmonic, from the vibrations of 11 atoms at and around the reacting bonds, with all the others held.", "warnings": "The optimiser's points go through the program's interface for dynamics, which can warn of a trajectory's energy whenever the search jumps to an unrelated structure. A real change of electronic state at a given structure shows against its single point, and is then listed as a doubt."}, "known_errors": ["This sort of step hasn't been checked against measurements. Where 17 saddles from the same search were set against experiments, mostly for small molecules on silicon and metals, r²SCAN+rVV10's energy from the gas was off by 0.38 eV on average (70% of their mean size), and too low in 16.", "In a random 44 steps with a whole barrier, a harder search from another seed moved that by a mean 0.04 eV (3%), and lowered no highest saddle by over 0.05 eV, but in two it found only a barrier 0.3 or 0.5 eV (5 or 48%) higher. Of eight with a partial or stray path, it lowered one by 1.05 eV (75% of those barriers' mean). Of 11 with no barrier, it gave a saddle in one. ", "Energies are electronic ones, extrapolated to no smearing, with no zero-point, thermal or entropy terms and no spin–orbit coupling. They hold for this slab and coverage, and the slab's size wasn't varied for this case.", "A surface that earlier steps prepared may not be in its lowest form. "], "doubts": ["In this step both of the molecule's halves form new bonds. A step in which one atom is taken and the rest escapes as a radical wasn't searched, and may be easier."], "reacting_bonds": {"mechanism_searched": "The molecule's F goes to In. Its other F is drawn towards As, but may end elsewhere.", "site_and_mechanism": "over two bonded atoms", "bonds_to_form": ["In49–F65"], "bonds_to_break": ["F65–F66"], "pairs_that_the_search_drew_together": ["As43–F66"], "bonds_free_to_break_or_stay": ["In49–As43"]}, "outcome": "No barrier was found along this path. DFT followed it downhill to the reacted state. It starts 0.10 eV below the reactants apart, with the gas's nearest atom 3.1 Å from one of the surface's. The gas can also stay whole, as the adsorbed complex, and the barrier from that is unknown.", "values": [{"quantity": "barrier from the path's start to its end", "definition": "No saddle was found, in r²SCAN+rVV10. The other methods didn't test that.", "eV": {"r²SCAN+rVV10": 0.0}}, {"quantity": "adsorption energy", "definition": "The energy of the adsorbed complex less that of the reactants apart. It's negative where the gas binds, before it reacts. Only places near the reacting sites were searched.", "eV": {"r²SCAN+rVV10": -0.2, "HSE06-D3(BJ)": -0.05, "rev-vdW-DF2": -0.17, "RPBE": 0.03}, "agreement": "The slab's 3 methods with dispersion agree on the sign, and span 0.15 eV, or 75% of r²SCAN+rVV10's value.", "zero_point_term_to_add_eV": {"r²SCAN+rVV10": 0.02}}, {"quantity": "reaction energy", "definition": "The energy of the path's end less that of the reactants apart. It's negative where the step releases energy. The product is the minimum in which this path ends, and may not be the lowest.", "eV": {"r²SCAN+rVV10": -5.48, "HSE06-D3(BJ)": -5.13, "rev-vdW-DF2": -5.14, "RPBE": -4.5}, "agreement": "The slab's 3 methods with dispersion agree on the sign, and span 0.35 eV, or 6% of r²SCAN+rVV10's value. RPBE, without dispersion, has the same sign as r²SCAN+rVV10.", "zero_point_term_to_add_eV": {"r²SCAN+rVV10": 0.04}}], "notes": ["DFT's first path had no barrier, and ended on the surface, before anything left, at -5.48 eV from the reactants apart in r²SCAN+rVV10. It then tried the proposed paths whose products the potential put lower. That gave a path whose saddles and end reach -5.48 eV, and whose end, which may be no minimum or may have reacted further, lies at -5.48 eV. It was less sound or not clearly better, so this record gives the first. The first's end lies at -5.48 eV."], "states": {"about": "All of these are r²SCAN+rVV10's, unless a key names another method. An atom's number is its place in the cell, and a bonded neighbour is any atom within about 1.3 times the sum of the covalent radii, which at a saddle can be a mere contact. Energies count from the surface before the step, with any arriving gas far away. A slab's gap and edges are those of the whole thin slab at its k-points, surface states and underside included, so they aren't the material's own. Those points omit Γ, so they can overstate even the slab's gap, and serve only to compare states. Where a molecule has no bound empty level, its LUMO is a state of its box. The dipole is the whole cell's, and is positive where its positive end is on top.", "in_order": [{"state": "the surface before the step", "is": "a minimum", "lengths_Å": {"In49–As43": 2.66}, "bonded_neighbours_Å": {"As43": "In28 2.65, In39 2.65, In49 2.66, In37 2.66", "In49": "F63 1.95, F61 2.23, As55 2.64, As43 2.66, As59 3.13"}, "bader_charges_e": {"As43": -0.84, "In49": 1.4}, "gap_eV": {"r²SCAN+rVV10": 1.71, "HSE06-D3(BJ)": 2.05}, "band_edges_from_the_vacuum_eV": {"r²SCAN+rVV10": {"highest_filled": -6.03, "lowest_empty": -4.31}, "HSE06-D3(BJ)": {"highest_filled": -6.21, "lowest_empty": -4.16}}, "dipole_e_Å": -0.56}, {"state": "the arriving gas", "is": "a molecule of F₂", "lengths_Å": {"F65–F66": 1.4}, "bonded_neighbours_Å": {"F65": "F66 1.40", "F66": "F65 1.40"}, "bader_charges_e": {"F65": 0.0, "F66": 0.0}, "homo_lumo_gap_eV": {"r²SCAN+rVV10": 4.73, "HSE06-D3(BJ)": 7.19}}, {"state": "the adsorbed complex", "is": "a minimum off the path, the lowest that was found with the gas whole, which may lie at another site", "energy_eV": -0.2, "lengths_Å": {"F65–F66": 1.42, "F65–F63": 2.29, "F65–As60": 3.39}, "bonded_neighbours_Å": {"As60": "In54 2.60, In50 2.61, In37 2.64", "F63": "In49 1.96", "F65": "F66 1.42", "F66": "F65 1.42"}, "bader_charges_e": {"As60": -0.6, "F63": -0.69, "F65": -0.01, "F66": -0.07, "sum over the atoms from the gas": -0.07}, "gap_eV": {"r²SCAN+rVV10": 1.03, "HSE06-D3(BJ)": 2.04}, "dipole_e_Å": -0.62}, {"state": "the path's start", "is": "no minimum, but the point from which DFT's free relaxation began, as the potential's search placed it", "energy_eV": -0.1, "lengths_Å": {"In49–F65": 4.33, "F65–F66": 1.4, "As43–F66": 6.26, "In49–As43": 2.67}}, {"state": "the path's end", "is": "a minimum", "energy_eV": -5.48, "lengths_Å": {"In49–F65": 1.95, "F65–F66": 2.71, "As43–F66": 3.95, "In49–As43": 2.67}, "bonded_neighbours_Å": {"As43": "In28 2.66, In39 2.66, In49 2.67, In37 2.68", "In49": "F65 1.95, F63 2.01, F61 2.16, F66 2.45, As43 2.67, As59 3.27", "F65": "In49 1.95", "F66": "As55 1.77, In49 2.45"}, "bader_charges_e": {"As43": -0.82, "In49": 1.79, "F65": -0.72, "F66": -0.71, "sum over the atoms from the gas": -1.42}, "gap_eV": {"r²SCAN+rVV10": 1.63, "HSE06-D3(BJ)": 1.98}, "dipole_e_Å": -0.75, "other_bonds_since_the_reactants": "In49–F66 and As55–F66 formed, and In49–As55 parted"}]}, "structures": {"about": "Positions in Å of the reacting groups and the atoms that hold them, with the vacuum along +z. The minima and saddles are r²SCAN+rVV10's. The slab is periodic in its plane, so two bonded atoms may be printed a cell apart.", "the path's start": "In28 4.31 12.13 10.62; In37 2.19 9.10 12.88; In39 6.45 9.03 12.78; As43 4.35 10.66 12.82; In49 4.96 11.81 15.15; As55 6.45 13.90 14.57; As59 2.32 13.44 14.82; F61 7.03 11.12 15.61; F63 4.12 10.98 16.71; F65 4.01 13.18 19.16; F66 4.84 13.80 18.22", "the path's end": "In28 4.30 12.12 10.64; In37 2.21 9.11 12.91; In39 6.42 9.00 12.82; As43 4.37 10.70 12.88; In49 4.78 11.33 15.44; As55 6.93 14.22 14.42; As59 2.33 13.43 14.84; F61 6.93 11.33 15.59; F63 4.36 9.41 15.85; F65 4.24 12.16 17.12; F66 5.45 13.68 15.23"}, "run_times": ["search for the lowest product with the learned potential PET-MAD and D3(BJ), 3 runs (62 to 66 atoms): 126 to 160 s each on 16 vCPUs (AMD EPYC, Intel Xeon).", "r²SCAN+rVV10 relaxation, with the learned potential PET-MAD choosing the steps, 14 runs (60 to 66 atoms): 51 to 1,436 s each on 16 vCPUs (AMD EPYC, Intel Xeon).", "r²SCAN+rVV10 single point, with a search for lower electronic states, 18 runs (60 to 66 atoms): 106 to 649 s each on 16 vCPUs (AMD EPYC, AMD EPYC 9755, Intel Xeon).", "r²SCAN+rVV10 relaxation of a molecule in the DFT code, with the learned potential PET-MAD choosing the steps (2 atoms): 16 s on 8 vCPUs (AMD EPYC).", "r²SCAN+rVV10 single point of a molecule in the DFT code, with a search for lower electronic states (2 atoms): 18 s on 8 vCPUs (AMD EPYC).", "relaxations with the learned potential PET-MAD and D3(BJ) (64 atoms): 66 s on 8 vCPUs (AMD EPYC).", "search for the step's paths with the learned potential PET-MAD and D3(BJ) (66 atoms): 1,466 s on 16 vCPUs (Intel Xeon).", "starts for a second search with the learned potential PET-MAD and D3(BJ) (66 atoms): 147 s on 8 vCPUs (AMD EPYC).", "searches for saddles and their ends with a learned potential, and not DFT (66 atoms): 171 s on one shared H100.", "r²SCAN+rVV10 search for saddles and their ends in the DFT code, with the learned potential PET-MAD choosing the steps, 2 runs (66 atoms): 679 to 4,128 s each on 16 vCPUs (AMD EPYC, Intel Xeon).", "rev-vdW-DF2 single point, with a search for lower electronic states, 2 runs (64 to 66 atoms): 86 to 170 s each on 16 vCPUs (AMD EPYC, Intel Xeon 6975P-C).", "RPBE single point, with a search for lower electronic states, 2 runs (64 to 66 atoms): 193 to 273 s each on 16 vCPUs (Intel Xeon).", "HSE06-D3(BJ) single point, with a search for lower electronic states, 2 runs (64 to 66 atoms): 26 to 27 s each on one H100.", "ωB97M-V single point, with a search for lower electronic states (66 atoms): 83 s on one H100.", "rev-vdW-DF2 single point of a molecule in the DFT code, with a search for lower electronic states (2 atoms): 8 s on 8 vCPUs (AMD EPYC).", "RPBE single point of a molecule in the DFT code, with a search for lower electronic states (2 atoms): 5 s on 8 vCPUs (AMD EPYC).", "HSE06-D3(BJ) single point of a molecule in the DFT code, with a search for lower electronic states (2 atoms): 14 s on 8 vCPUs (AMD EPYC).", "rev-vdW-DF2 single points on 2 structures in the DFT code, with a search for lower electronic states, 2 runs (66 atoms): 556 to 570 s each on 16 vCPUs (Intel Xeon).", "RPBE single points on 2 structures in the DFT code, with a search for lower electronic states, 2 runs (66 atoms): 318 to 421 s each on 16 vCPUs (AMD EPYC, Intel Xeon).", "HSE06-D3(BJ) single points on 2 structures in the DFT code, with a search for lower electronic states, 2 runs (66 atoms): 53 to 57 s each on one H100.", "r²SCAN+rVV10 force constants by finite differences in the DFT code, 5 runs (64 to 66 atoms): 1,266 to 2,108 s each on 16 vCPUs (AMD EPYC, Intel Xeon, Intel Xeon 6975P-C).", "r²SCAN+rVV10 force constants by finite differences in the DFT code (2 atoms): 20 s on 8 vCPUs (AMD EPYC)."]}